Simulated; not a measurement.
{"material": "amorphous Si oxynitride with 59% N", "nominal_atomic_percent": {"N": 35.81, "O": 24.89, "Si": 39.3}, "how_its_cells_were_made": "The learned potential PET-MAD-S 1.6 cooled 6 melts of about 100 atoms (starting temperature 3600 to 4300 K) at 80 to 95 K/ps, with its pressure corrected to DFT's, to 45% of their starting temperature, and then to 300 K in a few ps. VASP, in r²SCAN+rVV10 without spin, then relaxed each glass's atoms and volume at 0 K. Springs kept the hot anions from pairing. So fast a quench leaves more disorder than a real glass has, and the composition may really crystallise or unmix.", "cell": "Number 1 of 6. One cell's values scatter about the glass's.", "atoms_in_the_cell": {"N": 36, "O": 24, "Si": 39}, "structure": {"method": "A learned potential's quench, last relaxed in r²SCAN+rVV10 by our DFT code.", "cubic_cell_side_angstrom": 10.668, "positions_angstrom": {"N": [[4.09, 3.12, 2.18], [7.93, 3.07, 0.21], [1.74, 7.51, 9.85], [0.83, 5.73, 3.81], [9.54, 8.19, 10.21], [2.33, 2.17, 0.44], [8.89, 9.59, 5.86], [7.63, 9.16, 8.43], [4.72, 1.55, 4.45], [9.0, 5.81, 4.83], [6.18, 9.16, 0.14], [4.83, 3.35, 6.67], [2.65, 10.33, 4.26], [10.39, 9.28, 7.84], [0.35, 8.44, 4.28], [8.81, 4.34, 2.6], [3.29, 5.64, 7.96], [0.45, 0.74, 5.68], [3.23, 4.91, 0.02], [5.85, 4.34, 3.96], [3.71, 5.79, 2.65], [3.7, 9.09, 0.4], [1.39, 8.75, 2.03], [7.42, 8.2, 4.24], [7.15, 0.16, 4.01], [3.3, 4.45, 4.71], [0.54, 6.65, 6.5], [4.34, 0.47, 1.89], [6.79, 2.42, 2.55], [9.39, 7.19, 2.21], [5.99, 4.57, 1.2], [7.1, 2.19, 5.41], [9.7, 5.17, 10.63], [6.03, 0.75, 7.2], [4.93, 9.15, 3.1], [5.37, 9.63, 5.62]], "O": [[7.12, 3.16, 8.16], [9.31, 9.73, 2.93], [7.0, 6.28, 2.8], [10.42, 2.7, 1.07], [3.13, 10.67, 6.9], [10.58, 3.44, 4.69], [2.44, 2.14, 5.67], [1.08, 9.84, 10.24], [1.1, 1.61, 3.08], [3.36, 2.96, 8.78], [5.25, 2.13, 0.06], [4.67, 9.25, 8.42], [1.59, 3.98, 2.29], [7.54, 0.98, 9.51], [8.51, 7.05, 7.13], [5.15, 6.88, 4.86], [7.56, 6.96, 0.0], [9.64, 4.92, 7.7], [1.11, 4.12, 9.3], [2.58, 7.58, 4.59], [8.85, 0.86, 7.44], [4.55, 7.0, 9.75], [9.29, 1.58, 3.7], [9.65, 2.85, 9.05]], "Si": [[3.76, 2.96, 5.37], [8.84, 8.59, 7.27], [4.27, 4.76, 1.4], [0.32, 8.67, 9.35], [10.01, 10.58, 6.7], [6.99, 4.69, 2.66], [4.8, 8.57, 9.88], [7.72, 8.49, 10.07], [4.14, 0.02, 3.52], [2.04, 8.78, 0.41], [7.51, 0.16, 8.13], [0.07, 1.86, 4.35], [6.42, 2.94, 0.88], [7.72, 1.75, 3.85], [8.27, 6.87, 3.61], [8.32, 9.62, 4.24], [4.99, 9.58, 1.42], [4.66, 10.12, 7.1], [9.68, 6.07, 6.51], [5.71, 8.35, 4.44], [9.26, 3.83, 1.01], [8.11, 2.49, 9.32], [2.17, 0.52, 5.68], [10.2, 4.39, 9.11], [3.93, 1.86, 1.05], [1.93, 8.83, 3.72], [6.35, 2.58, 6.87], [3.88, 4.17, 7.84], [9.15, 6.76, 0.49], [2.28, 5.0, 3.34], [1.21, 2.52, 1.73], [5.3, 2.83, 3.33], [6.19, 0.56, 5.35], [10.41, 8.51, 2.68], [10.03, 4.79, 3.9], [4.61, 5.53, 4.14], [3.06, 6.3, 9.51], [2.42, 3.53, 10.02], [1.02, 7.01, 4.99]]}}, "density": {"method": "The volume that VASP's r²SCAN+rVV10 gave after the learned potential's quench.", "known_error": "It was 4% from the measured density (root mean square) in 45 oxide glasses and dense films.", "g_per_cm3": 2.71}, "thermal_conductivity": {"method": "Calculated by the harmonic theory of Allen and Feldman, in r²SCAN+rVV10 without spin, by our plane-wave PAW DFT code. That relaxed the cell's atoms again at its volume, to 0.003 eV/Å, and found its force constants by perturbation theory, at 500 eV and Γ. They were interpolated to 4×4×4 wavevectors, with the long-ranged forces of the Born charges. A mode's diffusivity sums its couplings to the others by the heat flux, and we gave that sum's delta function a Gaussian's standard deviation of 1.8 meV, which is four spacings of the lower half of the modes. The modes have Bose–Einstein statistics, and the structure is frozen at every temperature. Anharmonicity, the long free paths of sound waves, any electrons' heat and a film's interfaces are left out.", "known_error": "It usually reads low, and it failed its check on films. For about 55 bulk oxide glasses at room temperature, it gave a median 0.8 of the measured value, and 0.65 to 1.1 for eight in ten. About a quarter of those were measured as diffusivities, which we multiplied by our own heat capacities. For 19 oxide and nitride films the median was 0.8 too, but that range was 0.5 to 1.6, and it predicted the changes between one laboratory's films no better than assuming none. In–Zn and In–Ga–Zn oxides read 0.45 to 0.75, and no oxide of Hf or Zr could be checked. Other temperatures are nearly unchecked, and the cold values can be much lower still, as Si₃N₄'s was at 100 K.", "cautions": ["Some of these results are doubtful; see the notes after them."], "at_300_k_w_per_m_k": 1.06, "along_x_y_and_z_at_300_k_w_per_m_k": [1.17, 0.994, 1.03], "by_temperature_w_per_m_k": {"100 K": 0.419, "150 K": 0.65, "200 K": 0.827, "250 K": 0.961, "300 K": 1.06, "400 K": 1.21, "500 K": 1.3, "600 K": 1.35}, "notes_on_the_results": {"cautions": ["In this cell, halving or doubling the Gaussian changes the value at 100 K by 12%."]}}, "dielectric_response": {"method": "Perturbation theory in r²SCAN+rVV10 by our DFT code, on a shifted 2×2×2 mesh, with the ions' part from the harmonic modes at Γ. One soft mode can dominate that part in a cell.", "known_error": "These weren't themselves checked against measurements. In 356 oxide cells both constants were a median 2% above those of a method in VASP, whose static constant erred by about 25% against measured oxides. That one was 1.6 to 1.8 times too high for five of nine films with much La or Zr, and only 0.4 to 0.6 of the four highest measured constants, those of Nb₂O₅, SrTa₂O₆, LaLuO₃ and a bismuth borate.", "electronic_dielectric_constant": 3.26, "static_dielectric_constant": 6.43, "mean_born_charges_e": {"N": -2.2, "O": -1.83, "Si": 3.16}}, "run_times": ["r²SCAN+rVV10 relaxation, perturbation theory with a field and Allen–Feldman sums in our DFT code (99 atoms): 397 s on 16 vCPUs (AMD EPYC)."]}